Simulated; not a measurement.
{"formula": "Na3HoBr6", "space_group": "R3", "property": "relaxed structure and formation energy", "method": {"name": "r²SCAN+rVV10", "program": "our DFT code"}, "notes": ["A learned potential took the relaxation's first steps, and DFT finished it. No distortion of lower symmetry was looked for, except any that an order of spins or orbitals brings, so the crystal may be unstable against one.", "The hull is built from a list of measured and predicted phases of these elements, in the same method. Most of those were relaxed by a learned potential and then loosely by DFT, which in a few left the potential's cell as it was.", "A label such as Na1 counts that element's sites, in the structure's order.", "Ho is calculated as trivalent, with its 4f electrons held in the core, so their moment and levels are left out. Its PAW file is pslibrary's, regenerated with an added f projector that was set by agreement with VASP.", "Holding 4f in the core leaves false steps in formation energy from one lanthanide to the next. The energy above the hull mostly cancels these steps. A frozen 4f shell overstates the lanthanides' contraction. In our r²SCAN tests against measured cells, insulators' volumes were typically 2% too large with Pr or Nd and 1 to 2% too small with Dy to Tm, against 0.5% too large with Y, La or Lu.", "The gap in r²SCAN+rVV10 is usually too narrow, but the 4f levels that are left out, above all Pr's and Tb's, can really lie inside a wide gap, and make the real one narrower still."], "caution": "Some of these results are doubtful; see the notes after them.", "structure": {"cell": {"a": 7.245, "c": 19.639}, "sites": [["Na", "3a", 0, 0, 0], ["Na", "3a", 0, 0, 0.1939], ["Na", "3a", 0, 0, 0.4929], ["Ho", "3a", 0, 0, 0.6867], ["Br", "9b", -0.0015, 0.3603, 0.4295], ["Br", "9b", 0.0323, 0.6701, 0.2655]], "relaxed_in": "r²SCAN+rVV10", "before_relaxation": {"source": "a guess, made by putting other elements into another crystal's structure, and relaxing or resizing it with learned potentials", "space_group": "R3", "cell": {"a": 7.327, "c": 19.94}, "sites": [["Na", "3a", 0, 0, 0], ["Na", "3a", 0, 0, 0.1974], ["Na", "3a", 0, 0, 0.4932], ["Ho", "3a", 0, 0, 0.6881], ["Br", "9b", 0.0014, 0.3644, 0.4289], ["Br", "9b", 0.0379, 0.6701, 0.2674]]}}, "values": {"formation_energy_eV_per_atom": -1.926, "energy_above_hull_meV_per_atom": 6, "band_gap_eV": 5.06, "gap_is_direct": false, "least_direct_gap_eV": 5.17, "density_g_per_cm3": 3.98, "volume_Å3_per_atom": 29.76, "magnetic_order_without_4f_moments": "none", "dimensions_of_bonding": 3, "is_polar": true, "nearest_neighbours_Å": {"Ho–Br": 2.77, "Na–Br": 2.88}, "neighbours": {"Na1": "6 Br (3 at 2.88 and 3 at 2.99 Å) [NaBr₆ octahedron, angles 82 to 100°]", "Na2": "6 Br (3 at 2.88 and 3 at 3.00 Å) [NaBr₆ octahedron, angles 84 to 98°]", "Na3": "6 Br (3 at 2.90 and 3 at 3.02 Å) [NaBr₆ octahedron, angles 78 to 103°]", "Ho": "6 Br (3 at 2.77 and 3 at 2.79 Å) [HoBr₆ octahedron, angles 86 to 94°]", "Br1": "1 Ho at 2.77 Å and 3 Na (1 at 2.90, 1 at 2.99 and 1 at 3.00 Å)", "Br2": "1 Ho at 2.79 Å and 3 Na (2 at 2.88 and 1 at 3.02 Å)"}, "shortest_distances_of_other_pairs_Å": {"Na–Ho": 3.81, "Na–Na": 3.81}, "lowest_mixture_of_other_formulas": [{"formula": "NaBr", "space_group": "Fm-3m", "share_of_atoms": 0.6, "formation_energy_eV_per_atom": -1.8, "structure_is_from": "the Materials Project"}, {"formula": "HoBr3", "space_group": "C2/m", "share_of_atoms": 0.4, "formation_energy_eV_per_atom": -2.129, "structure_is_by_analogy": true}], "energy_above_that_mixture_meV_per_atom": 6}, "notes_on_the_results": {"notes": ["Through its 6 Br, Na1 shares a face with 1 Na, edges with 3 Ho, and corners with 9 Na (Na–Br–Na 120 to 132°). Through its 6 Br, Na2 shares a face with 1 Na, edges with 3 Na, and corners with 3 Na (Na–Br–Na 120°) and 6 Ho. Through its 6 Br, Na3 shares a face with 1 Ho, edges with 3 Na, and corners with 6 Na (Na–Br–Na 125 to 132°) and 3 Ho. Through its 6 Br, Ho shares a face with 1 Na, edges with 3 Na, and corners with 9 Na.", "The formation energy is relative to bcc Na, hcp Ho (taken without spin, though weak 5d moments would lower that metal by about 20 meV per atom in r²SCAN with 4f frozen) and solid Br₂.", "Learned potentials relaxed some other structures of this formula and put them higher, and DFT didn't calculate them, so one may still be lower. The nearest is in space group P2_1/c, and is estimated to lie about 5 meV per atom higher.", "The relaxed crystal is itself among the listed phases, one built by analogy with a form of Na₃GdBr₆.", "No moments survive from a start with parallel spins.", "The band gap is indirect, from Γ to the zone-boundary point k = (0, 0.5, 1). The least direct gap lies at the zone-boundary point k = (0, 0.5, 1). Here k is in the reciprocal axes of the conventional cell."], "on_the_method": {"known_error": "On compounds with a large volume per atom in our tests, it missed measured formation enthalpies by 0.06 eV per atom and volumes by 1.7% on average. Its competing phases and elements may have used any of our builds. Put on one zero, their energies agreed within 0.13 meV per atom in nine of ten, but about one magnetic run in fifty ended in another state."}}, "run_times": {"relaxation_and_ground_state": ["The learned potential PET-OMat, first guess at the structure, which DFT may not use (10 atoms): 14 s on 4 vCPUs (AMD EPYC).", "Our DFT code, r²SCAN+rVV10 single point, 2 runs (10 atoms): 14 s (3×3×3 k-mesh, spin-polarised) and 20 s (5×5×5 k-mesh) on 4 vCPUs (Intel Xeon).", "Our DFT code, r²SCAN+rVV10 relaxation (10 atoms, 3×3×3 k-mesh, 6 steps): 23 s on 4 vCPUs (Intel Xeon).", "Our DFT code, r²SCAN+rVV10 single point with band energies (10 atoms, 50 k-points, bands at 41 k-points): 6 s on 16 vCPUs (Intel Xeon).", "Our DFT code, r²SCAN+rVV10 single point with band energies (10 atoms, 50 k-points, bands at 10 k-points): 15 s on 4 vCPUs (Intel Xeon).", "Together these used 7.3 vCPU-minutes."]}}